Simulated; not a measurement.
{"step": "Rh(acac)3* → Rh(CH3C(O)CHC(CH2)O)(acac)2* + H*", "covered_by": "C2H5*, 5 in the cell, or 3.2 a nm²", "abbreviations": {"acac": "acetylacetonate, C5H7O2"}, "face": "Rh(111)", "about": "Part of a network of reactions for the thermal atomic layer deposition of Rh on itself. The slab was cut from the crystal at rev-vdW-DF2's lattice (a = 3.811 Å), and is 6.6 Å thick, with its lowest 50% of atoms held. In rev-vdW-DF2's tests of this slab with Cl, CO and an adatom, a finer k-mesh than the energies' moved an energy of adsorption by up to 0.01 eV (0.6%), a wider cell (where the site was the same) by 0.04 eV (2.1%), and more held layers by 0.06 eV (3.0%), where the percentages are of those energies' mean size. The clean slab has no moment in rev-vdW-DF2, but r²SCAN+rVV10 has a magnetic state that is 3 meV an atom lower, which isn't used.", "method": "Plane-wave PAW DFT in our DFT code. rev-vdW-DF2 made the structures and vibrations, from starts that learned potentials proposed, and r²SCAN+rVV10, optB88-vdW and RPBE are single points on those structures. optB88-vdW is close kin to rev-vdW-DF2, so their agreement shows little. RPBE has no dispersion, so it binds large fragments too weakly, to the slab and to each other. A star marks what is adsorbed. Energies are electronic, with no zero-point energy unless they say so. PET-MAD ran with D3 dispersion. The slab is Rh100, with its lowest 50 atoms held, in a cell of 1.57 nm² by 27.5 Å, with a dipole correction. Its k-mesh is 2×2 shifted for structures and 3×3 for energies, which are extrapolated from a Gaussian smearing of 0.2 eV. Each energy had a search for lower electronic states. rev-vdW-DF2's also tested for a magnet, and the other methods have spin only where it found one. In a bond or a structure the slab's atoms are marked (s) and the layer's (l), and z is from the slab's highest atom under the layer alone. Atoms count as bonded within 1.22 times the sum of their covalent radii plus 0.1 Å, and hollows of different stacking aren't told apart. Wavenumbers are with the slab held still, so by the reduced mass the stretch of a bond to one of its atoms is too low, by up to about half where that atom is much the lighter. The layer is held still too, so the stretch of a heavy atom's bond to one of its light atoms can be several times too low. The layer's copies are spectators, and whatever the equation names is added to them. Every structure has that same count, which stay whole on the slab but are arranged anew, and its energy is taken against the layer alone, as its own search arranged it, which needn't be the lowest way. What is added can squeeze the spectators into the rest of a small cell, which can cost more than on a wide face at this coverage. Only a metal atom that is added, bare or in a complex, may bond to spectators, and not if one of its ligands is their like. Any other bond to one counts as another species, and so as another step. Whether such a layer would form, or last at a process's temperature, isn't tested here. Each reactant and product is at its lowest found, in a cell of its own with the whole layer. But Rh(acac)3* was sought by landing the free molecule, so a lower form may lie behind a barrier. A path may pass through such a form, and the values still count from the given one.", "the_layer_alone_in_rev-vdW-DF2": {"copies_by_their_bonds": {"C to 1 Rh": 5}}, "search": "The learned potential PET-MAD began 18 scans and 40 guesses with the bonds half made, tried tops in 64 further arrangements of the spectators, and refined the lowest. DFT tried 2 of its lowest paths, and a lower one may exist. Moves between sites, of the spectators too, are taken to be faster than the step.", "known_errors": ["Against 15 barriers of small molecules on Ru, Rh, Ir and NiAl, derived from measurements (three are those of functionals that match molecular beams, one of them RPBE), the mean absolute error was 0.41 eV (46% of the mean size) in rev-vdW-DF2, 0.50 (55%) in r²SCAN+rVV10, 0.35 (39%) in optB88-vdW and 0.16 (18%) in RPBE. On average rev-vdW-DF2 put the 7 from the gas 0.56 eV (77%) too low, the 5 splittings on the surface 0.29 eV (31%) too low and the 3 recombinations 0.28 eV (22%) too high. In rev-vdW-DF2, 29 differences between them of over 0.2 eV (0.87 on average) were 58% off, and 86% had the right sign. So rev-vdW-DF2 missed our pass mark (0.2 eV and 25%, with differences under 50% off and 85% right in sign). RPBE met it. Trends between faces are barely tested. No measured case had a halogen, a precursor or a large ligand, or was on Mo or a silicide.", "In all 26 whole reactions that were checked against tabulated enthalpies (of metal halides, carbonyls and RuO₄), all four methods put the way from the gaseous precursor to the film too far uphill, by a mean 1.6 to 1.9 eV a molecule (47% to 57% of the mean size). Their spread doesn't show this error, and how it's shared among the steps is unknown.", "That check is of clean faces. Among spectators only two values were checked, water's binding among O on Ru and CO's barrier to burning among O on Rh (with 0.44 of a layer, against the measured 0.5), and the mean absolute error was 0.18 eV (20% of the mean size) in rev-vdW-DF2, 0.33 (37%) in r²SCAN+rVV10, 0.18 (21%) in optB88-vdW and 0.27 (30%) in RPBE. These are too few for a pass.", "A lower arrangement may exist. A fragment that is no step's reactant has seldom had such a start.", "Of 161 random states and tops on covered faces, a search twice as long from another seed found one lower by over 0.1 eV for 29 (18%), by 1.12 eV at most, and only a higher one for 25. It found one for 1 of the 2 that had none.", "In 14 random cases with no spin in the narrower cells, VASP's r²SCAN+rVV10 gave the saddles' heights over their two ends within 0.008 eV of this program's on average (1.0% of their mean size), and 0.04 eV at worst."], "outcome": "The top is a saddle that was converged on DFT's forces, with a negative curvature along its mode. DFT relaxations from its two sides gave the structures before and after it. Those could stop at 0.05 eV/Å, so either may be a shelf and no true minimum.", "top_above_the_reactants_eV": {"covered": {"rev-vdW-DF2": 0.51, "r²SCAN+rVV10": 0.46, "optB88-vdW": 0.63, "RPBE": 0.65, "range": "0.19 eV, 34% of their mean size (0.17 eV without RPBE)"}, "clean": {"rev-vdW-DF2": 0.39, "r²SCAN+rVV10": 0.33, "optB88-vdW": 0.5, "RPBE": 0.5}}, "top_above_the_free_molecule_eV": {"covered": {"rev-vdW-DF2": -1.14, "r²SCAN+rVV10": -2.03, "optB88-vdW": -1.23, "RPBE": 4.24, "range": "6.27 eV, 290% of their mean size (0.89 eV without RPBE)", "signs": "differ, but only by RPBE's"}, "clean": {"rev-vdW-DF2": -2.05, "r²SCAN+rVV10": -2.94, "optB88-vdW": -2.02, "RPBE": 2.06}}, "rise_of_the_top_from_the_clean_face_eV": {"rev-vdW-DF2": 0.91, "r²SCAN+rVV10": 0.91, "optB88-vdW": 0.78, "RPBE": 2.18, "range": "1.40 eV, 117% of their mean size (0.13 eV without RPBE)", "signs": "agree"}, "rates": {"about": "By transition-state theory, at kT/h over the highest in free energy of the top and the two sides, with no tunnelling, diffusion or count of equivalent paths. Where two fragments meet, a constant is per site, and is to be multiplied by both coverages. The adsorbate's atoms vibrate harmonically on a rigid slab, with imaginary modes and those under 50 cm⁻¹ raised to that, which understates the entropy of what is loosely bound. They leave out the layer's own vibrations and the entropy of its arrangements. The products apart have no energy here, so no rise to them is counted.", "°C": [200, 300, 400], "forward": {"rev-vdW-DF2_zero_point_change_to_the_top_eV": -0.15, "rev-vdW-DF2_prefactor_over_the_top_at_300_°C_per_s": "1.0e+13", "log10_rate_constant_per_s": {"rev-vdW-DF2": [9.1, 9.8, 10.3], "r²SCAN+rVV10": [9.7, 10.3, 10.7], "optB88-vdW": [7.8, 8.8, 9.5], "RPBE": [7.6, 8.6, 9.3], "range": [2.1, 1.7, 1.4], "range_without_RPBE": [1.9, 1.5, 1.2]}}, "from_the_gas": {"about": "Of an ideal gas that is trapped at every collision, and then either leaves or takes this step, on 15 sites a nm². It assumes a free way to where the path begins, which may be a ready hole in the layer, so the real chance may be orders of magnitude lower.", "collisions_per_site_and_s_at_10_Pa": [4000.0, 3700.0, 3400.0], "log10_chance_per_collision_if_the_way_in_is_free": {"rev-vdW-DF2": [0.0, -0.1, -1.2], "r²SCAN+rVV10": [0.0, 0.0, 0.0], "optB88-vdW": [0.0, 0.0, -0.6], "RPBE": [-54.4, -46.8, -41.4], "range": [54.4, 46.8, 41.4], "range_without_RPBE": [0.0, 0.1, 1.2]}}}, "in_rev-vdW-DF2": {"apart": {"Rh(acac)3*": "C to 1 Rh (×5); O to 1 Rh (×3)"}, "along_the_path": {"before": {"eV_against_the_top_on_the_structures_mesh": -0.53, "parting_C30–H33_Å": 1.1, "bonded": "C to 1 Rh (×5); O to 1 Rh (×3)"}, "top": {"eV_against_the_top_on_the_structures_mesh": 0.0, "parting_C30–H33_Å": 1.43, "bonded": "C to 1 Rh (×6); O to 1 Rh (×3); H to 1 Rh"}, "after": {"eV_against_the_top_on_the_structures_mesh": -0.45, "parting_C30–H33_Å": 2.36, "bonded": "C to 1 Rh (×5); O to 1 Rh (×3); H to 3 Rh"}}, "at_the_top": {"bonds_to_the_slab_Å": {"C8–Rh(s)": [2.18], "C10–Rh(s)": [2.17], "O15–Rh(s)": [2.04], "C30–Rh(s)": [2.25], "H33–Rh(s)": [1.74], "C34–Rh(s)": [2.18], "O35–Rh(s)": [2.1], "C36–Rh(s)": [2.12], "C38–Rh(s)": [2.28], "O43–Rh(s)": [2.17]}, "own_bonds_Å": {"C2–C6": 1.5, "Rh1–O7": 2.02, "C6–O7": 1.27, "C6–C8": 1.45, "C8–C10": 1.5, "C10–C11": 1.52, "Rh1–O15": 2.05, "C10–O15": 1.42, "C16–C20": 1.51, "Rh1–O21": 2.02, "C20–O21": 1.28, "C20–C22": 1.4, "C22–C24": 1.41, "C24–C25": 1.51, "Rh1–O29": 2.01, "C24–O29": 1.28, "C30–C34": 1.45, "Rh1–O35": 2.03, "C34–O35": 1.37, "C34–C36": 1.46, "C36–C38": 1.43, "C38–C39": 1.5, "Rh1–O43": 2.06, "C38–O43": 1.37}, "bader_charge_e": -0.74, "bader_charges_e": {"Rh1": 1.36, "C2": 0.01, "C6": 0.77, "O7": -1.05, "C8": -0.12, "C10": 0.39, "C11": 0.02, "O15": -0.95, "C16": 0.02, "C20": 0.73, "O21": -1.06, "C22": -0.06, "C24": 0.76, "C25": 0.02, "O29": -1.04, "C30": -0.07, "C34": 0.5, "O35": -0.99, "C36": -0.05, "C38": 0.5, "C39": 0.03, "O43": -1.0}, "work_function_eV": {"the_layer_alone": 4.56, "with_it": 3.63}, "wavenumbers_cm-1": "761i 28 40 55 77 81 98 101 102 108 126 140 153 166 168 189 203 205 219 233 238 243 247 250 262 264 271 281 295 309 318 326 346 372 382 392 417 423 435 445 451 475 494 520 541 554 563 614 620 626 631 647 684 688 695 768 792 804 808 855 871 887 897 919 934 937 980 986 993 994 1001 1004 1009 1012 1015 1041 1042 1058 1116 1134 1170 1186 1228 1248 1256 1272 1303 1335 1335 1339 1341 1346 1392 1392 1403 1406 1414 1415 1417 1421 1421 1422 1427 1442 1457 1465 1507 1525 1545 2847 2902 2928 2929 2949 2949 2964 2997 3000 3004 3009 3021 3043 3050 3052 3053 3093 3098 3100 3110", "to_the_nearest_spectators_Å": ["H13–H(l) 1.82", "H31–H(l) 1.96", "H37–H(l) 2.02"], "structure_Å": "Rh1 0.00 0.00 3.06; C2 -3.92 1.34 3.56; H3 -4.58 1.39 2.68; H4 -4.14 2.21 4.20; H5 -4.14 0.43 4.13; C6 -2.48 1.37 3.13; O7 -1.68 0.74 3.90; C8 -2.09 2.18 2.01; H9 -2.84 3.00 1.93; C10 -0.68 2.70 1.96; C11 -0.21 3.58 3.10; H12 0.83 3.88 2.94; H13 -0.83 4.47 3.23; H14 -0.25 2.99 4.04; O15 0.25 1.63 1.84; C16 0.07 -2.86 6.25; H17 0.60 -2.89 7.21; H18 0.37 -3.74 5.65; H19 -1.01 -2.94 6.42; C20 0.38 -1.61 5.47; O21 -0.24 -1.54 4.35; C22 1.26 -0.66 5.99; H23 1.70 -0.87 6.97; C24 1.63 0.57 5.40; C25 2.55 1.49 6.15; H26 2.04 1.88 7.05; H27 3.45 0.96 6.49; H28 2.84 2.34 5.52; O29 1.25 1.01 4.26; C30 -2.54 -2.99 2.30; H31 -2.45 -3.92 2.85; H32 -3.27 -2.28 2.71; H33 -3.41 -3.41 1.25; C34 -1.29 -2.35 1.92; O35 -1.29 -0.98 1.84; C36 -0.02 -3.04 2.06; H37 -0.07 -4.02 2.54; C38 1.26 -2.40 2.09; C39 2.38 -3.04 2.85; H40 2.29 -4.13 2.87; H41 3.35 -2.75 2.43; H42 2.35 -2.65 3.89; O43 1.45 -1.04 2.02; Rh(s) -2.24 1.49 -0.05; Rh(s) -0.77 3.75 0.06; Rh(s) 0.56 1.48 -0.17; Rh(s) -2.15 -3.16 0.08; Rh(s) -0.85 -0.79 -0.20; Rh(s) 0.63 -3.19 0.05; Rh(s) 1.90 -0.82 -0.09; H(l) -1.08 6.06 2.38; H(l) -2.81 -5.82 2.50; H(l) 0.28 -6.01 2.69"}}, "notes": ["In RPBE the reactant lies above the free molecule at this structure, so barriers and rates from that state mean little there."], "doubts": ["The barrier to getting through the layer from the gas has no estimate here, and may be what limits this step."], "run_times": ["a search for a fragment's layers with the learned potential PET-MAD (212 atoms): 8,177 s on 16 vCPUs (AMD EPYC).", "anneals by molecular dynamics, and relaxations with a learned potential, and not DFT (135 atoms): 73 s on one shared H100.", "relaxations with a learned potential, and not DFT (135 atoms): 1 s on one shared H100.", "rev-vdW-DF2 relaxation of a slab in our DFT code, 4 runs (135 atoms): 148 to 558 s each on 16 vCPUs (AMD EPYC, Intel Xeon).", "rev-vdW-DF2 single point on a slab in our DFT code, with a search for lower electronic states, 3 runs (135 atoms): 92 to 940 s each on 16 vCPUs (AMD EPYC, Intel Xeon).", "a search for a fragment's poses with the learned potential PET-MAD (143 atoms): 920 s on 16 vCPUs (AMD EPYC).", "a search for a step's saddles with the learned potential PET-MAD, 2 runs (143 to 178 atoms): 905 to 2,625 s each on 16 vCPUs (AMD EPYC, Intel Xeon).", "a search for a fragment's poses among spectators with the learned potential PET-MAD (178 atoms): 1,401 s on 16 vCPUs (Intel Xeon).", "rev-vdW-DF2 search for a saddle and its ends in our DFT code, with the learned potential PET-MAD choosing the steps (178 atoms): 2,546 s on 16 vCPUs (AMD EPYC).", "r²SCAN+rVV10 single point on a slab in our DFT code, with a search for lower electronic states, 2 runs (135 to 178 atoms): 916 to 1,299 s each on 16 vCPUs (AMD EPYC, Intel Xeon).", "optB88-vdW single point on a slab in our DFT code, with a search for lower electronic states, 2 runs (135 to 178 atoms): 173 to 209 s each on 16 vCPUs (AMD EPYC).", "RPBE single point on a slab in our DFT code, with a search for lower electronic states, 2 runs (135 to 178 atoms): 98 to 229 s each on 16 vCPUs (AMD EPYC, Intel Xeon).", "a run of our DFT code that needed more memory (178 atoms): 386 s on 16 vCPUs (AMD EPYC).", "rev-vdW-DF2 single point on a slab in our DFT code, with a search for lower electronic states (178 atoms): 522 s on 32 vCPUs (AMD EPYC).", "rev-vdW-DF2 force constants of an adsorbate by finite differences in our DFT code, 8 runs (178 atoms): 1,639 to 3,191 s each on 16 vCPUs (Intel Xeon)."]}